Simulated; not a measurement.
{"formula": "K2CoPt2S4", "space_group": "C2/m", "property": "altermagnetism and spin splitting", "method": {"name": "r²SCAN", "program": "dft", "known_error": "Its classing of a given order agreed with a second analysis for all 137 antiferromagnets in our tests, so it is as sure as the calculated order and structure."}, "notes": ["These values belong to the calculated collinear order, which may well not be the real one, and another order would have others.", "The values leave out spin–orbit coupling.", "The remaining notes are on the crystal's structure and ground state.", "r²SCAN's large moments can open a gap in a chalcogenide or pnictide of Fe, Co or Ni that is really a metal, as FeSe is, though a real gap may also be over twice as wide.", "r²SCAN can choose the wrong magnetic order, or give one to a crystal that really has none."], "caution": "The crystal's structure or ground state is in some doubt; see the notes after the results.", "structure": {"cell": {"a": 6.525, "b": 13.071, "c": 5.689, "beta": 120.36}, "sites": [["K", "4g", 0, 0.3433, 0], ["Co", "2a", 0, 0, 0], ["Pt", "2c", 0, 0, 0.5], ["Pt", "2d", 0, 0.5, 0.5], ["S", "8j", 0.1782, 0.1143, 0.3356]], "relaxed_in": "r²SCAN", "starting_structure": "a calculated one, made by putting other elements into a structure from the Materials Project or the Crystallography Open Database and relaxing it with the learned potential PET-OMat"}, "values": {"is_altermagnet": false, "largest_spin_moment_within_a_sphere_μB": 1.02}, "ground_state": {"method": "r²SCAN", "program": "dft", "energy_above_hull_meV_per_atom": 38, "magnetic_order": "antiferromagnetic", "kind_of_order_is_decided_in_this_method": false}, "notes_on_the_results": {"notes": ["In the calculated order, spins are parallel out to 5.69 Å, and opposed in all of the Co–Co pairs at 6.12 Å and in all at 6.53 Å. The real crystal's pattern can be another.", "It isn't an altermagnet, since a translation takes one spin's atoms to the other's, which makes the two spins' bands the same at every k-point. None of the orders that were searched is one.", "The remaining notes are on the crystal's structure and ground state.", "The crystal's relaxation began in space group Fmmm with 9 atoms in the primitive cell, and didn't keep that symmetry.", "The magnetic order is undecided, since the lowest states are too close to rank with confidence.", "The gap depends on the order: in r²SCAN and on the same k-points, another state, with a net moment of 1.0 μB per formula unit, has a gap that is 0.17 eV narrower."]}}